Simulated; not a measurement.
{"formula": "NiTeS2", "space_group": "R-3m", "property": "plasma frequency and Fermi velocity", "method": {"name": "r²SCAN", "program": "The DFT code and BoltzTraP2 26.3.1", "known_error": "In our tests on 28 metals, its plasma frequencies missed the measured ones by 13% in the median and were mostly too high, most of all in the magnets Fe and FeSn, at 1.7 and 2.6 times the measured."}, "notes": ["BoltzTraP2 interpolated the bands from 1016 irreducible k-points. The sums over the Fermi surface are at 300 K, without spin–orbit coupling, averaged over magnetic domains. The plasma frequency is Drude's, unscreened. All electrons are taken to have one mean free path λ, which isn't calculated. Correlations that make electrons heavier are left out.", "These are the figures of the magnetic order that is given, and can change much with that order.", "The remaining notes are on the crystal's structure and ground state.", "Without a U, r²SCAN can turn an insulating sulfide or selenide with moments into a metal, as r²SCAN did GaV₄S₈ in our tests, though most such metals had no gap in HSE06 either.", "r²SCAN can give a metal moments that are too large, or that the real one lacks, and can choose the wrong order."], "structure": {"cell": {"a": 3.481, "c": 22.796}, "sites": [["Ni", "3a", 0, 0, 0], ["Te", "3b", 0, 0, 0.5], ["S", "6c", 0, 0, 0.3855]], "relaxed_in": "r²SCAN", "starting_structure": "a calculated one from the Alexandria database"}, "values": {"plasma_frequency_eV": 3.63, "rms_fermi_velocity_1e5_m_per_s": 4.66, "resistivity_times_mean_free_path_1e-16_ohm_m2": 18.9, "lowest_plasma_frequency_eV": 3.17, "highest_plasma_frequency_eV": 3.85, "resistivity_times_mean_free_path_along_best_axis_1e-16_ohm_m2": 17.7, "resistivity_times_mean_free_path_along_worst_axis_1e-16_ohm_m2": 21.8}, "ground_state": {"method": "r²SCAN", "program": "dft", "energy_above_hull_meV_per_atom": 120, "magnetic_order": "antiferromagnetic"}, "notes_on_the_results": {"notes": ["The plasma frequency is 3.85 eV in the ab plane and 3.17 along c, with a root mean square of 3.63. On their own k-mesh, these sums have 0.46 states per eV and atom at the Fermi level.", "The resistivity times λ is 17.7 × 10⁻¹⁶ Ω m² in the ab plane and 21.8 along c, with a harmonic mean of 18.9."]}, "run_times": {"this_property": ["r²SCAN single point with band energies, 6 runs (8 atoms, 1,600 k-points, spin-polarised): from 38 s (bands at 152 k-points) to 49 s (bands at 320 k-points) on 16 vCPUs (AMD EPYC), summing to 4.4 min.", "BoltzTraP2, band interpolation and Boltzmann transport, 3 runs (8 atoms): from 7 s (10 bands, 384 irreducible k-points) to 12 s (10 bands, 1,016 irreducible k-points) on 4 vCPUs (AMD EPYC), summing to 28 s.", "Together these used 72 vCPU-minutes."]}}